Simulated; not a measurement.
{"formula": "CoCr2O4", "space_group": "Fd-3m", "property": "surface energy and band edges", "of": {"face": "(1 0 0)", "terminations": ["Co, with 2 O at 0.95 Å beneath it as cut", "2 O, with 2 Cr at 0.10 Å beneath it as cut"]}, "method": {"name": "r²SCAN+U (U = 2.3 eV on Co and 1 eV on Cr) on a slab", "program": "dft"}, "notes": ["The cut breaks 11.5 Cr–O (1.99 Å) and 5.7 Co–O (1.98 Å) bonds per nm², for the two new faces together.", "The slab's two sides differ, so its energy and stress are their means, and any pair of numbers is in the order of the terminations.", "With a U, the d or f electrons at a face may have several states, and no other was sought.", "The slab is bare and stoichiometric. A learned potential (PET-OMat) chose its cut.", "The remaining notes are on the crystal's structure and ground state.", "In our tests on oxides, the gap in r²SCAN with a U missed measured ones by 0.5 eV on average, and was about as often too wide as too narrow.", "r²SCAN+U can choose the wrong magnetic order, or give one to a crystal that really has none."], "caution": "Some of these results are doubtful; see the notes after them.", "structure": {"origin_choice": 2, "cell": {"a": 8.351}, "sites": [["Co", "8a", 0.125, 0.125, 0.125], ["Cr", "16d", 0.5, 0.5, 0.5], ["O", "32e", 0.2619, 0.2619, 0.2619]], "relaxed_in": "r²SCAN+U (U = 2.3 eV on Co and 1 eV on Cr)", "starting_structure": "a measured one from the Crystallography Open Database", "slab": {"atoms": 70, "thickness_A": 20.9, "surface_cell": {"a": 5.91, "b": 5.91, "gamma": 90.0}}}, "values": {"mean_surface_energy_J_per_m2": null, "ionisation_energy_eV": null, "electron_affinity_eV": null}, "ground_state": {"method": "r²SCAN+U", "program": "dft", "energy_above_hull_meV_per_atom": 0, "magnetic_order": "ferrimagnetic"}, "notes_on_the_results": {"notes": ["As cut, the slab has an electric field inside, from a polar cut or from charge that passes between its sides, and it wasn't relaxed. Another termination of this face needn't have one. Such a field tilts a slab's levels, and makes its energy depend on its thickness. So its figures are unreliable, and none is given as a value."], "on_the_method": {"known_error": "None applies, since it gives no value."}}, "run_times": {"this_property": ["The learned potential PET-OMat, first guess at the structure, which DFT may not use (14 atoms): 7 s on 4 vCPUs (Intel Xeon).", "The learned potential PET-OMat, screening and relaxations of candidate slabs, 4 runs: from 63 s (at most 96 atoms, 1 face) to 2.6 min (at most 96 atoms, 6 faces) on 16 vCPUs, summing to 7.3 min.", "r²SCAN+U single point, 12 runs (spin-polarised): from 31 s (56 atoms, 6 k-points, cell with vacuum) to 15 min (70 atoms, 16 k-points, cell with vacuum) on 16 vCPUs (AMD EPYC), summing to 56 min.", "r²SCAN+U single point, 5 runs (spin-polarised): from 15 s (14 atoms, 108 k-points) to 33 s (28 atoms, 40 k-points) on 4 vCPUs (AMD EPYC), summing to 1.7 min.", "r²SCAN+U single point (70 atoms, 100 k-points, spin-polarised, cell with vacuum): 8.9 min on 32 vCPUs (AMD EPYC).", "r²SCAN+U relaxation in a fixed cell, 8 runs (spin-polarised): from 33 s (14 atoms, 108 k-points, 5 steps) to 21 min (84 atoms, 4 k-points, cell with vacuum, 10 steps) on 16 vCPUs (AMD EPYC), summing to 41 min.", "r²SCAN+U relaxation in a fixed cell, 2 runs (spin-polarised, cell with vacuum): 10 min (84 atoms, 25 k-points, 3 steps) and 19 min (140 atoms, 12 k-points, 7 steps) on 32 vCPUs (AMD EPYC).", "r²SCAN+U single point, out of memory (70 atoms, 100 k-points, spin-polarised, cell with vacuum): 23 s on 32 vCPUs (AMD EPYC).", "r²SCAN+U single point with band energies, 2 runs (spin-polarised, cell with vacuum): 7.2 min (84 atoms, 12 k-points, bands at 29 k-points) and 19 min (140 atoms, 15 k-points, bands at 22 k-points) on 16 vCPUs (AMD EPYC).", "r²SCAN+U single point with band energies (14 atoms, 4×4×4 k-mesh, bands at 1 k-point, spin-polarised): 7 s on 4 vCPUs (AMD EPYC).", "HSE06 single point with band energies (14 atoms, 4×4×4 k-mesh, bands at 2 k-points, spin-polarised): 37 s on 16 vCPUs (AMD EPYC).", "HSE06 single point, with its SCF unconverged (84 atoms, 6 k-points, spin-polarised, cell with vacuum): 20 min on 32 vCPUs (AMD EPYC).", "HSE06 single point, with its SCF unconverged (56 atoms, 6 k-points, spin-polarised, cell with vacuum): 15 min on 16 vCPUs (AMD EPYC).", "HSE06 single point, unfinished (84 atoms, 6 k-points, spin-polarised, cell with vacuum): 5.0 h on 32 vCPUs (AMD EPYC).", "HSE06 single point, unfinished (56 atoms, 6 k-points, spin-polarised, cell with vacuum): 10 h on 16 vCPUs (AMD EPYC).", "Together these used 391 vCPU-hours.", "These runs were for 5 cuts of its faces together."]}}